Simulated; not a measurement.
{"formula": "Na2BeSiO4", "space_group": "P2_1/c", "property": "point defect", "of": {"defect": "Be on Si's site"}, "method": {"name": "HSE06 supercell at one k-point, with the atoms held where r²SCAN left them after a search in PBEsol, and corrected for its size", "program": "VASP 6.6.1, with our DFT code for the band gap and the permittivities, and pydefect 0.10.1 for the correction"}, "notes": ["Charges from +2 to −2 were calculated, in a supercell of 128 atoms whose images lie 12.1 Å apart. There, at one mean-value k-point, away from Γ, VASP relaxed 17 defect structures with PBEsol, and then, with r²SCAN, the best at each charge that the defect held. A relaxation stops, often at its first step in the second functional, once it is predicted to gain under 4 meV more in the first or 8 meV in the second, and that gain is counted. One that runs out of steps may have up to 50 meV left. The size correction (after Kumagai and Oba) uses a static permittivity of 4.8 to 7.7 by axis.", "The remaining notes are on the crystal's structure and ground state.", "The gap in r²SCAN is typically 20 to 30% too narrow, by our tests."], "caution": "Some of these results are doubtful; see the notes after them.", "values": {"stable_charges": null, "transition_levels": null}, "structure": {"cell": {"a": 7.023, "b": 4.938, "c": 9.896, "beta": 90.03}, "sites": [["Na", "4e", 0.0015, 0.2097, 0.1102], ["Na", "4e", 0.2642, 0.6837, 0.1397], ["Be", "4e", 0.499, 0.6582, 0.412], ["Si", "4e", 0.278, 0.156, 0.3419], ["O", "4e", 0.0605, 0.2354, 0.3756], ["O", "4e", 0.3143, 0.6635, 0.8787], ["O", "4e", 0.3174, 0.207, 0.1807], ["O", "4e", 0.4385, 0.168, 0.9254]], "relaxed_in": "r²SCAN", "starting_structure": "a calculated one from the Materials Project"}, "ground_state": {"method": "r²SCAN", "program": "our DFT code", "energy_above_hull_meV_per_atom": 0, "magnetic_order": "none"}, "notes_on_the_results": {"notes": ["VASP then ran HSE06 on five of the defect's structures and on the perfect cell, with the atoms held. Those are the states that were stable in r²SCAN or might become so, and the hybrid hasn't tested any other charge. The valence-band top is the perfect cell's highest level, moved by r²SCAN's step from its k-point to the true top, and the gap of 6.5 eV is HSE06's by our DFT code.", "Its levels in HSE06 aren't settled, since not every run finished soundly.", "Counting from the valence-band top, the study from r²SCAN's energies, in the same gap, has (+1/0) at 1.46 eV; (0/−1) at 1.97 eV; (−1/−2) at 3.30 eV. Not all of that study's levels are settled.", "These further numbers aren't settled. By HSE06's own states, at +1, 0, −1 and −2, (+1/−1) lies 1.80 eV above the valence-band top, and (−1/−2) lies 3.23 eV below the conduction-band bottom."], "on_the_method": {"known_error": "This sort of defect wasn't checked systematically, but donors' levels deeper than 0.1 eV were 0.3 eV from measured ones on average, and anion vacancies' 0.5 eV."}}, "run_times": {"this_property": ["Our DFT code, r²SCAN single point (32 atoms, 32 k-points): 15 s on 4 vCPUs (Intel Xeon 6975P-C).", "Our DFT code, HSE06 single point with band energies (32 atoms, 18 k-points, bands at 1 k-point): 2.2 min on 16 vCPUs (Intel Xeon).", "Our DFT code, r²SCAN single point with band energies (32 atoms, 72 k-points, bands at 4 k-points): 41 s on 4 vCPUs (Intel Xeon Platinum 8488C).", "Our DFT code, r²SCAN DFPT Γ-point phonons, permittivity and Born charges with their ground state (32 atoms, 32 k-points, further k-points of its own for the field's response): 40 s on 16 vCPUs (AMD EPYC).", "pydefect, finite-size charge corrections, 19 runs: 2 to 3 s each on 4 vCPUs, summing to 39 s.", "Its runs, timed or not, include those on the perfect crystal, and the semilocal search for the defect's structures."]}}